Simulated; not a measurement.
{"material": "TiCu3", "space_group": "Pmmn (59)", "method": "Plane-wave PAW DFT in our DFT code, on a perfect, fully ordered crystal, which may really be disordered, or stable only at another pressure or temperature. The main method, r²SCAN, relaxed it at 0 K within its space group, and searched its primitive cell for a lower electronic or magnetic state. Its Fermi surface is in r²SCAN, PBEsol, LAK (the meta-GGA of Lebeda, Aschebrock and Kümmel) and HSE06, all from that structure and any moments, with no further search. Spin–orbit coupling is left out unless it's named. The interpolated bands were cut into sheets at a row of energies, for a thermal mean at 295 K, and Chambers's formula was summed over the electrons' semiclassical orbits on them, without magnetic breakdown. Except in any section on phonons, the scattering isn't calculated. Every state is assumed to have either the same mean free path λ or the same relaxation time, whose size then cancels from the weak-field Hall coefficient. In r²SCAN, PBEsol, LAK and HSE06 the sheets are the program's coarser ones, since the run with the usual ones failed. The Hall tensors for assumed scattering in r²SCAN, PBEsol, LAK and HSE06, at 295 K, and any bands' parts of them, come instead from further runs, in which our own code summed the weak-field limit of Chambers's formula over the sheets' triangles, with no orbits. Those sheets were cut at the usual accuracy, though in r²SCAN and LAK without the program's optional refinement.", "definitions": "The Hall tensor R is that of E = (R B) × J, and is negative for electrons. Its mean is a third of its trace. The Hall density is 1/|eR|, from that mean, and counts the carriers only for a single round pocket. ρλ is the resistivity times an equal path, and its mean is that of the mean conductivity. The Hall mobility is the size of the mean R over the mean resistivity, so in an anisotropic metal it mixes directions. It's left out where the anisotropy is extreme, or puts it above the mobility for every choice of axes. The ballistic conductance is per area of the named plane. x lies along a, y in the plane of a and b, and z at right angles to both.", "tests": "Our tests, as shares of a Hall tensor's largest component (or of 0.5e-10 m³/C, if that is more), for assumed scattering: in the main method, finer meshes and sheets moved about 4,000 metals' tensors at 0 K by a median 0.3%, about one in 100 by over 10%, and the worst by 56%. Our own sum over the triangles stands in for the orbits where the usual sheets failed, where ρλ differs over tenfold between directions, or where the tensors at 0 and 295 K lie very far apart. In PBEsol, VASP with BoltzTraP2 repeated 131 cells of up to 8 atoms within a median 2.5% for equal paths and 5% for equal times, though a tenth were over about 20% off, and the worst 73%. The finer settings moved the mean transverse magnetoresistance at 100 T nm by a median 0.3% of itself and up to 20%, where it's over 0.001%. HSE06's k-mesh is twice as coarse as the others', and neither it nor the phonons' meshes were tested.", "lab_check": "Our Hall coefficients missed their lab check, which was fixed beforehand for equal paths. In 15 nonmagnetic compounds at room temperature, two of them silicides and none an aluminide, the main method's differed from the measured ones by a median 59%, with one sign wrong, and 5 of 14 elements' signs were wrong too. For equal times the compounds' differed by 57%, with no sign wrong. With the phonons' own scattering they differed by 39%, with no sign wrong, in the 14 that gave a value. Most of the measurements are of films or were read off figures, and three doubtful ones were left out. Other studies of three of our worst misses, which we looked for only afterwards, differ from those used by up to tenfold and lie nearer to ours, so these figures may overstate our errors up to twofold.", "series": ["The Cu–Ti system: Hall coefficients", "Crystals in Pmmn with 2+4 Cu and 2 X in the primitive cell: Hall coefficients"], "doubts": ["Some of these results are doubtful; see the notes after them."], "with_the_phonons'_scattering": {"method": "The linearised Boltzmann equation was solved at 295 K, at each functional's own 0 K lattice and without spin–orbit coupling, with harmonic phonons and their couplings from density-functional perturbation theory. It leaves out thermal expansion, anharmonicity, defects and all other scattering. The mean free path is ρλ over the resistivity, averaged over three axes.", "doubts": ["Some of these results are doubtful; see the notes after them."], "by_method": {"r²SCAN": {"Hall_coefficient_1e-10_m3_C": {"field along a": -0.795, "field along b": -0.534, "field along c": -0.296, "mean": -0.542}, "resistivity_uohm_cm": {"along a": 34.9, "along b": 19.5, "along c": 42.4, "mean": 29.0}, "mean_free_path_nm": 4.09, "Hall_mobility_cm2_V_s": 1.9, "cell_lengths_A": [4.271, 5.381, 4.385]}}, "the_resistivity's_lab_check": "This method missed its lab check. At room temperature the main method differed from the measured phonon-limited resistivities of 10 compounds by a factor of 1.6 on average (7 too low). Studies of one compound can differ by 70%. It differed from 16 less certain values, most of which include defects' resistance, by a factor of 1.9 on average (15 too low).", "notes_on_the_results": {"doubts": ["In r²SCAN the program puts the Hall tensor's numerical error at over 5%."]}}, "Hall_coefficient_at_295_K_for_assumed_scattering_1e-10_m3_C": {"r²SCAN": {"equal_mean_free_paths": {"field along a": -0.17, "field along b": 0.872, "field along c": 1.3, "mean": 0.667}, "equal_relaxation_times": {"field along a": -1.42, "field along b": -0.365, "field along c": -0.392, "mean": -0.727}}, "PBEsol": {"equal_mean_free_paths": {"field along a": -0.446, "field along b": 0.994, "field along c": 1.21, "mean": 0.584}, "equal_relaxation_times": {"field along a": -1.79, "field along b": -0.381, "field along c": -0.459, "mean": -0.876}}, "LAK": {"equal_mean_free_paths": {"field along a": 0.344, "field along b": 0.778, "field along c": 1.96, "mean": 1.03}, "equal_relaxation_times": {"field along a": -0.804, "field along b": -0.192, "field along c": 0.649, "mean": -0.116}}, "HSE06": {"equal_mean_free_paths": {"field along a": -0.166, "field along b": 0.821, "field along c": 1.7, "mean": 0.783}, "equal_relaxation_times": {"field along a": -1.26, "field along b": -0.593, "field along c": 0.125, "mean": -0.575}}}, "its_mean_for_equal_paths": {"sign": "All 4 methods with a value have it positive, though they share that assumption.", "range_across_methods_1e-10_m3_C": 0.446, "as_percent_of_their_mean_size": 58.0, "equal_times_give_the_opposite_sign_in": ["r²SCAN", "PBEsol", "LAK", "HSE06"]}, "by_band_in_r²SCAN_for_equal_paths": {"about": "The bands near the Fermi level, upwards in energy, but for those with next to no part. Two that a screw axis sticks together on a face of the zone count as one.", "bands": [{"percent_of_the_conductivity": 0.0, "part_of_the_mean_Hall_coefficient_1e-10_m3_C": 0.006}, {"percent_of_the_conductivity": 97.6, "part_of_the_mean_Hall_coefficient_1e-10_m3_C": 1.23}, {"percent_of_the_conductivity": 2.4, "part_of_the_mean_Hall_coefficient_1e-10_m3_C": -0.573}]}, "magnetoresistance": {"about": "The rise of the resistivity in a field, in % and to no finer than 0.001, for equal paths. It depends only on the field times the path. A mean is over fields and currents along x, y and z. These values have no lab check.", "transverse_mean": {"r²SCAN": {"100 T nm": 1.6, "1000 T nm": 31.0}, "PBEsol": {"100 T nm": 1.7, "1000 T nm": 32.0}, "LAK": {"100 T nm": 1.3, "1000 T nm": 28.0}, "HSE06": {"100 T nm": 1.9, "1000 T nm": 33.0}}, "longitudinal_mean": {"r²SCAN": {"100 T nm": 0.93, "1000 T nm": 14.0}, "PBEsol": {"100 T nm": 1.1, "1000 T nm": 15.0}, "LAK": {"100 T nm": 0.73, "1000 T nm": 12.0}, "HSE06": {"100 T nm": 1.3, "1000 T nm": 16.0}}, "in_r²SCAN_at_100_T_nm": {"field along x": {"current along x": 0.92, "current along y": 1.5, "current along z": 1.3}, "field along y": {"current along x": 0.9, "current along y": 0.87, "current along z": 0.97}, "field along z": {"current along x": 2.1, "current along y": 2.6, "current along z": 0.99}}}, "Fermi_surface": {"r²SCAN": {"rho_lambda_1e-16_ohm_m2": {"along a": 15.2, "along b": 7.63, "along c": 17.0, "mean": 11.7}, "mean_speed_1e5_m_s": 3.46, "ballistic_conductance_1e15_S_m2": {"(001)": 0.48, "(100)": 0.543, "(010)": 0.853, "(110)": 0.655, "(101)": 0.538, "(011)": 0.67, "(111)": 0.607}}, "PBEsol": {"rho_lambda_1e-16_ohm_m2": {"along a": 15.1, "along b": 7.43, "along c": 16.9, "mean": 11.5}, "mean_speed_1e5_m_s": 3.27, "ballistic_conductance_1e15_S_m2": {"(001)": 0.489, "(100)": 0.552, "(010)": 0.875, "(110)": 0.667, "(101)": 0.546, "(011)": 0.682, "(111)": 0.618}}, "LAK": {"rho_lambda_1e-16_ohm_m2": {"along a": 15.6, "along b": 8.09, "along c": 17.6, "mean": 12.3}, "mean_speed_1e5_m_s": 3.51, "ballistic_conductance_1e15_S_m2": {"(001)": 0.461, "(100)": 0.527, "(010)": 0.809, "(110)": 0.63, "(101)": 0.52, "(011)": 0.641, "(111)": 0.582}}, "HSE06": {"rho_lambda_1e-16_ohm_m2": {"along a": 15.7, "along b": 7.53, "along c": 15.7, "mean": 11.5}, "mean_speed_1e5_m_s": 4.19, "ballistic_conductance_1e15_S_m2": {"(001)": 0.52, "(100)": 0.542, "(010)": 0.869, "(110)": 0.657, "(101)": 0.548, "(011)": 0.684, "(111)": 0.618}}}, "at_0_K": {"Hall_coefficient_1e-10_m3_C": {"r²SCAN": {"equal_mean_free_paths": {"field along a": -0.18, "field along b": 1.04, "field along c": 1.22, "mean": 0.692}, "equal_relaxation_times": {"field along a": -1.43, "field along b": -0.345, "field along c": -0.447, "mean": -0.74}}}, "largest_change_of_a_component_with_finer_meshes_and_sheets_in_r²SCAN": {"equal_mean_free_paths": {"1e-10_m3_C": 0.002, "percent_of_the_largest_component": 0.1}, "equal_relaxation_times": {"1e-10_m3_C": 0.0, "percent_of_the_largest_component": 0.0}}}, "copper_calculated_likewise": {"Hall_coefficient_at_295_K_1e-10_m3_C": {"with_the_phonons'_scattering": {"r²SCAN": -0.399, "PBEsol": -0.389, "RPBE": -0.477}, "equal_mean_free_paths": {"r²SCAN": -0.357, "PBEsol": -0.358, "LAK": -0.35, "HSE06": -0.375}, "equal_relaxation_times": {"r²SCAN": -0.452, "PBEsol": -0.453, "LAK": -0.444, "HSE06": -0.472}}, "transverse_magnetoresistance_at_100_T_nm_percent": {"r²SCAN": 0.027, "PBEsol": 0.027, "LAK": 0.027, "HSE06": 0.028}}, "structure_in_r²SCAN": {"conventional_cell": {"lengths_A": [4.2712, 5.3813, 4.3846], "angles_deg": [90.0, 90.0, 90.0]}, "primitive_vectors_A": [[4.2712, 0.0, 0.0], [0.0, 5.3813, 0.0], [0.0, 0.0, 4.3846]], "fractional_sites": [["Ti", 0.0, 0.0, 0.16], ["Ti", 0.5, 0.5, 0.84], ["Cu", 0.0, 0.5, 0.1824], ["Cu", 0.5, 0.0, 0.8176], ["Cu", 0.0, 0.2538, 0.6669], ["Cu", 0.0, 0.7462, 0.6669], ["Cu", 0.5, 0.7538, 0.3331], ["Cu", 0.5, 0.2462, 0.3331]]}, "notes_on_the_results": {"doubts": ["In HSE06 the program warned of a possible lower state, with a gap or unpaired spins, though true metals can get that warning too. None was searched for.", "The mean Hall coefficient's sign depends on the scattering: r²SCAN's for equal paths is the opposite of that for equal times and the phonons' own scattering in r²SCAN, and so may be wrong.", "In r²SCAN its ρλ differs 2.2-fold between directions, so a polycrystal's Hall coefficient can lie far from this mean."]}, "run_times": ["r²SCAN relaxation of the crystal, with a search for lower electronic states, in our DFT code (8 atoms): 163 s on 32 vCPUs (Intel Xeon).", "r²SCAN Fermi sheets at 295 K, with their orbits in a magnetic field, in our DFT code, in which at least one calculation stopped for want of memory: 84 s on 16 vCPUs (Intel Xeon).", "r²SCAN Fermi sheets at 295 K, with their orbits in a magnetic field, in our DFT code (8 atoms): 67 s on 16 vCPUs (AMD EPYC 9755).", "r²SCAN Fermi sheets at 0 K, with their orbits in a magnetic field, in our DFT code, 2 runs (8 atoms): 25 to 65 s each on 16 vCPUs (AMD EPYC, Intel Xeon).", "PBEsol Fermi sheets at 295 K, with their orbits in a magnetic field, in our DFT code, in which at least one calculation stopped for want of memory: 203 s on 16 vCPUs (Intel Xeon).", "PBEsol Fermi sheets at 295 K, with their orbits in a magnetic field, in our DFT code (8 atoms): 49 s on 16 vCPUs (AMD EPYC 9755).", "LAK Fermi sheets at 295 K, with their orbits in a magnetic field, in our DFT code, in which at least one calculation stopped for want of memory: 101 s on 16 vCPUs (Intel Xeon).", "LAK Fermi sheets at 295 K, with their orbits in a magnetic field, in our DFT code (8 atoms): 86 s on 16 vCPUs (Intel Xeon).", "HSE06 Fermi sheets at 295 K, with their orbits in a magnetic field, in our DFT code, in which at least one calculation stopped for want of memory: 121 s on 16 vCPUs (AMD EPYC 9R45).", "HSE06 Fermi sheets at 295 K, with their orbits in a magnetic field, in our DFT code (8 atoms): 213 s on 16 vCPUs (Intel Xeon).", "r²SCAN phonons and their Hall coefficient, in our DFT code (8 atoms): 3,824 s on 32 vCPUs (AMD EPYC 9755).", "r²SCAN Fermi sheets at 295 K, for the sum over their triangles, in our DFT code (8 atoms): 39 s on 16 vCPUs (AMD EPYC).", "PBEsol Fermi sheets at 295 K, for the sum over their triangles, in our DFT code, 2 runs (8 atoms): 57 to 331 s each on 16 vCPUs (Intel Xeon).", "LAK Fermi sheets at 295 K, for the sum over their triangles, in our DFT code (8 atoms): 86 s on 16 vCPUs (Intel Xeon).", "HSE06 Fermi sheets at 295 K, for the sum over their triangles, in our DFT code, 2 runs (8 atoms): 87 to 1,451 s each on 16 vCPUs (AMD EPYC, Intel Xeon)."]}